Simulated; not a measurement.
{"formula": "Cs5Nb2S4Cl9", "space_group": "Immm", "property": "band gap", "method": {"name": "HSE06, without phonons or spin–orbit coupling, but for the values that name the coupling", "program": "dft", "known_error": "We have no test on such crystals, and in our tests on other compounds of early transition metals HSE06 was usually wider than the measured gap, mostly an edge of absorption, by 0.4 to 1.0 eV."}, "notes": ["Coordinates of k are in the reciprocal axes of the conventional cell."], "values": {"band_gap_eV": 2.69, "gap_type": "direct", "valence_top_at": "zone-boundary point k = (0.5, 0.5, 0)", "conduction_bottom_at": "zone-boundary point k = (0.5, 0.5, 0)", "least_direct_gap_eV": 2.69, "band_gap_with_spin_orbit_eV": 2.68}, "structure": {"cell": {"a": 7.167, "b": 10.336, "c": 16.25}, "sites": [["Cs", "2a", 0, 0, 0], ["Cs", "8l", 0, 0.2798, 0.3369], ["Nb", "4j", 0.5, 0, 0.4106], ["S", "8n", 0.2475, 0.4029, 0], ["Cl", "2b", 0, 0.5, 0.5], ["Cl", "8l", 0, 0.254, 0.1295], ["Cl", "8m", 0.2596, 0, 0.2962]], "relaxed_in": "r²SCAN+rVV10", "starting_structure": "a calculated one from the Materials Project"}, "ground_state": {"method": "r²SCAN+rVV10", "program": "dft", "energy_above_hull_meV_per_atom": 0, "band_gap_eV": 1.88, "magnetic_order": "none"}, "notes_on_the_results": {"notes": ["The conduction bands are as low at the zone-boundary point k = (0.5, 0, 0.5), to within 0.01 eV.", "The gap with spin–orbit coupling is HSE06's, less the 0.01 eV that the coupling takes from the gap in r²SCAN on this structure."]}, "run_times": {"this_property": ["HSE06 single point (20 atoms, 32 k-points): 22 s on 32 vCPUs (AMD EPYC).", "r²SCAN single point, 2 runs (20 atoms): 14 s (24 k-points) and 35 s (72 k-points) on 4 vCPUs (AMD EPYC).", "r²SCAN single point with band energies, 2 runs (20 atoms, 24 k-points): 12 s (bands at 24 k-points) and 25 s (bands at 35 k-points) on 16 vCPUs (AMD EPYC).", "r²SCAN+SOC single point with band energies (20 atoms, 24 k-points, with a search for the band edges over many further k-points): 30 s on 16 vCPUs (AMD EPYC).", "Together these used 33 vCPU-minutes.", "Of these, the runs added for a study of the band edges with spin–orbit coupling (methods run: r²SCAN, r²SCAN+SOC) used 21 vCPU-minutes.", "A calculation may also rest on runs that weren't added for it."]}}